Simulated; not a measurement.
{"material": "amorphous SiO₂/largely crystalline HfO₂ with an oxide layer of 75% Y and 25% Lu", "family": "dipole layers between amorphous silica and largely crystalline hafnia", "design": {"dopant": "Y", "codopant": "Lu", "share": 25}, "added_cations_1e14_per_cm2": {"Lu": 1.81, "Y": 5.44}, "method": "Learned potentials made this structure. NEP89 quenched the two films, and PET-MAD relaxed them, and then, with every mass set to 25 u, melted the middle of the stack at 5000 K, held it at 3200 K for 4.5 ps, cooled it to 1400 K in 9 ps and then to 100 K, and relaxed it. r²SCAN at 500 eV (PAW, Γ point, dipole correction) then relaxed it for up to 12 steps, towards 0.12 eV/Å. Atoms tagged 0 stayed where the potentials put them, and those tagged 2 moved as one body. The undoped stacks' and crystalline oxides' values were calculated beforehand in the DFT code, with the same PAW files. A threshold shift is the vacuum step of a blank, which is the same stack with a layer of HfO₂, less this stack's.", "check_against_measurements": "This method missed its check: for six elements, differences between mean shifts were 0.32 V off, where 0.25 was allowed and predicting no change gives 0.44. That supports a large change's direction, and not its size. The other quantities are unchecked. No measured shift was compared for Lu. Measured with Y alone, in other stacks: −0.14 V for 0.1 nm of its oxide, and −0.22 V for 0.7 nm (Zheng et al., IEEE Transactions on Electron Devices, 2022).", "limits": "There is no silicon channel, gate metal or fixed charge, and the layer was put at the interface by hand. The potentials have no explicit long-range electrostatics. PET-MAD's energies favour large dipoles more than r²SCAN's do, so it probably exaggerates differences between layers. The slab's free faces can set its gap. The melt's height is fixed by an assumed volume for each oxide, which the added thickness mostly repeats.", "note": "This is one small glass. Its step scatters from glass to glass by 0.6 to 1.2 V, depending on the layer, so only the mean of many is a prediction. A state's shares are as the DFT code divides it among the atoms, and another division would give other shares.", "zero_of_the_shifts": "The blank only adds HfO₂ to HfO₂, which should shift nothing, yet its vacuum step lies 0.26 ± 0.05 V from that of the stack with no layer, for an unknown cause. So the zero of these shifts is unsure by about that much, and those from the blank were mostly more negative than the measured ones.", "threshold_shift_of_all_cells_V": {"mean": -0.288, "standard_error": 0.077, "cells": 128, "mean_from_the_stack_with_no_layer": -0.024}, "r2SCAN": {"vacuum_step_hafnia_less_silica_eV": -2.102, "slab_gap_eV": 4.195, "highest_filled_state_shares": {"O": 0.95, "Si": 0.03, "Hf": 0.0, "Y": 0.02, "Lu": 0.0}, "lowest_empty_state_shares": {"O": 0.42, "Si": 0.0, "Hf": 0.56, "Y": 0.01, "Lu": 0.0}, "threshold_shift_V": 0.457, "largest_force_left_eV_per_angstrom": 0.085, "dopants": {"Lu": {"effective_coordination_number": 5.65, "oxygen_bond_angstrom": 2.224, "share_of_its_oxygens_on_Si": 0.42, "share_of_its_oxygens_on_Hf": 0.58}, "Y": {"effective_coordination_number": 5.0, "oxygen_bond_angstrom": 2.244, "share_of_its_oxygens_on_Si": 0.64, "share_of_its_oxygens_on_Hf": 0.5}}, "Si_O_Si_bridges": 39, "oxygens_on_one_Si": 18, "O_O_bonds": 0}, "structure_from_the_learned_potentials": {"cell_angstrom": [10.5, 10.5, 29.0], "elements": "O Si Si O O Si Si O O Si O O Si O O O O O Si O O O O O O O O O Si O O Si O O O Si Si O O O Si O O O Si O O Si O O Si Si Si O Si O O O O Si O O Si Si Si O Si Si O O O O O O Hf O Hf Hf O O O O Hf Hf O Hf O O O O O O Hf Hf O O Hf Hf O O Hf O O Hf Hf O O O O Hf Hf O O Hf O O Hf O O O O O Hf O O Hf O Hf O Hf O O O O Hf O O O Hf O O O O Hf O Y O O O O O Lu O O Y O O Y Lu O Y O Y Y", "tags": "01110100000101101000111101010101000000001111011110100011100101011101100111221122212122111222121122112212222111121121112212121211122222121122112111111111111111111111", "positions_angstrom": [[0.079, 10.281, 7.574], [7.477, 8.506, 15.774], [7.671, 4.675, 11.334], [0.956, 3.677, 9.747], [1.404, 2.57, 7.37], [6.704, 3.655, 8.926], [5.028, 10.358, 6.939], [2.867, 2.865, 5.26], [10.083, 4.404, 7.594], [9.795, 4.608, 5.983], [2.537, 8.238, 8.343], [8.008, 3.918, 9.914], [1.362, 2.436, 5.749], [9.092, 8.281, 11.478], [4.287, 9.914, 10.922], [9.0, 10.304, 5.415], [6.861, 9.786, 10.726], [5.268, 10.115, 8.518], [1.043, 3.939, 8.17], [8.203, 4.44, 5.631], [8.692, 9.017, 8.909], [6.274, 5.242, 8.66], [10.151, 2.444, 11.716], [0.964, 9.314, 9.971], [4.459, 1.349, 6.635], [0.229, 0.203, 13.041], [0.972, 0.906, 5.359], [5.546, 7.728, 9.739], [0.024, 10.211, 5.937], [1.441, 4.233, 12.298], [4.045, 9.175, 6.406], [3.637, 0.804, 14.143], [6.815, 3.069, 7.414], [0.403, 8.743, 5.416], [2.076, 5.134, 7.776], [9.358, 0.05, 8.627], [3.682, 5.298, 7.997], [0.218, 3.483, 5.222], [10.279, 6.094, 5.533], [7.656, 1.917, 5.296], [5.537, 6.106, 9.828], [0.441, 6.746, 12.805], [5.832, 2.663, 9.854], [4.79, 1.627, 13.291], [0.621, 7.326, 6.156], [3.994, 5.566, 9.597], [5.768, 4.132, 14.807], [5.399, 9.336, 9.944], [8.105, 1.13, 12.929], [2.228, 7.192, 5.945], [9.996, 6.883, 11.444], [4.264, 2.882, 6.106], [7.805, 0.562, 6.16], [8.265, 0.832, 7.706], [9.702, 1.488, 12.962], [2.212, 1.906, 11.269], [8.959, 5.647, 11.598], [6.435, 10.212, 6.156], [4.238, 3.925, 7.364], [1.25, 5.422, 13.398], [4.31, 6.599, 7.244], [0.51, 6.851, 10.172], [3.308, 7.849, 6.954], [1.078, 3.031, 11.228], [1.034, 7.99, 9.046], [9.198, 0.394, 10.235], [7.058, 3.302, 5.844], [8.454, 9.382, 10.474], [6.317, 5.649, 11.186], [5.545, 3.432, 5.227], [0.199, 7.421, 7.74], [9.769, 2.459, 14.312], [1.861, 7.554, 19.661], [9.995, 8.984, 17.923], [4.299, 3.782, 22.252], [0.417, 3.785, 23.727], [3.953, 8.697, 15.543], [6.049, 5.437, 16.247], [5.714, 5.537, 21.769], [3.184, 5.532, 21.964], [2.859, 0.281, 23.775], [9.952, 0.425, 19.919], [6.962, 2.031, 23.353], [0.927, 5.681, 19.593], [8.436, 5.532, 21.964], [6.963, 9.03, 23.353], [9.574, 2.404, 17.996], [4.462, 3.778, 20.097], [7.526, 6.912, 16.209], [8.108, 7.28, 23.776], [5.668, 3.785, 23.724], [5.712, 2.035, 21.767], [3.238, 3.617, 18.224], [1.714, 9.03, 23.354], [4.73, 2.105, 18.01], [9.812, 3.88, 20.075], [1.713, 5.531, 23.355], [4.3, 7.282, 22.254], [7.582, 9.135, 17.343], [6.974, 3.69, 19.608], [1.713, 2.031, 23.352], [0.417, 0.285, 23.726], [1.72, 2.298, 17.908], [9.55, 3.782, 22.252], [9.549, 7.284, 22.253], [0.417, 7.286, 23.729], [0.462, 2.036, 21.769], [4.945, 4.996, 17.84], [4.622, 0.192, 20.104], [8.755, 7.359, 18.175], [8.945, 0.449, 17.513], [3.186, 9.031, 21.964], [4.289, 9.038, 17.547], [5.633, 5.471, 19.686], [8.109, 0.281, 23.775], [2.178, 5.438, 18.034], [8.496, 4.113, 18.412], [1.841, 3.835, 19.893], [2.858, 7.279, 23.777], [3.185, 2.034, 21.963], [7.326, 6.092, 18.784], [8.435, 9.032, 21.964], [3.673, 9.001, 19.435], [2.859, 3.781, 23.778], [4.578, 7.195, 20.072], [9.549, 0.283, 22.251], [2.083, 10.189, 19.335], [5.804, 1.968, 19.682], [7.195, 0.924, 18.753], [4.298, 0.283, 22.252], [5.667, 0.286, 23.725], [0.464, 5.536, 21.77], [8.435, 2.033, 21.963], [5.666, 7.285, 23.728], [0.503, 9.112, 19.673], [0.464, 9.035, 21.768], [2.809, 5.741, 13.775], [4.156, 0.357, 15.612], [6.964, 5.531, 23.354], [5.714, 9.035, 21.77], [4.496, 6.745, 15.724], [9.912, 5.691, 18.041], [8.109, 3.781, 23.777], [0.525, 2.262, 19.564], [3.041, 3.874, 16.075], [0.347, 9.436, 14.857], [7.635, 1.135, 16.104], [2.461, 1.918, 14.315], [6.047, 9.027, 15.252], [7.295, 3.598, 12.485], [8.827, 8.828, 14.998], [7.662, 2.789, 14.682], [0.036, 0.546, 16.236], [0.698, 4.939, 14.858], [6.368, 1.579, 11.62], [3.069, 9.847, 13.639], [7.702, 4.13, 16.565], [5.804, 0.319, 17.042], [2.35, 5.982, 16.002], [2.031, 8.139, 15.689], [3.814, 3.748, 13.985], [9.68, 7.351, 20.032], [2.166, 10.31, 11.45], [0.962, 2.606, 15.795]]}, "structure_after_r2SCAN": {"cell_angstrom": [10.5, 10.5, 29.0], "elements": "O Si Si O O Si Si O O Si O O Si O O O O O Si O O O O O O O O O Si O O Si O O O Si Si O O O Si O O O Si O O Si O O Si Si Si O Si O O O O Si O O Si Si Si O Si Si O O O O O O Hf O Hf Hf O O O O Hf Hf O Hf O O O O O O Hf Hf O O Hf Hf O O Hf O O Hf Hf O O O O Hf Hf O O Hf O O Hf O O O O O Hf O O Hf O Hf O Hf O O O O Hf O O O Hf O O O O Hf O Y O O O O O Lu O O Y O O Y Lu O Y O Y Y", "tags": "01110100000101101000111101010101000000001111011110100011100101011101100111221122212122111222121122112212222111121121112212121211122222121122112111111111111111111111", "positions_angstrom": [[0.079, 10.281, 7.574], [7.744, 8.906, 15.552], [7.756, 4.751, 11.214], [1.011, 3.773, 9.735], [1.404, 2.57, 7.37], [6.737, 3.732, 8.88], [5.028, 10.358, 6.939], [2.867, 2.865, 5.26], [10.083, 4.404, 7.594], [9.795, 4.608, 5.983], [2.537, 8.238, 8.343], [8.088, 4.028, 9.786], [1.362, 2.436, 5.749], [9.094, 8.34, 11.474], [4.281, 9.901, 10.915], [9.0, 10.304, 5.415], [6.857, 9.809, 10.72], [5.268, 10.115, 8.518], [1.043, 3.939, 8.17], [8.203, 4.44, 5.631], [8.69, 9.024, 8.911], [6.291, 5.306, 8.593], [10.238, 2.517, 11.567], [0.945, 9.375, 9.922], [4.459, 1.349, 6.635], [0.405, 0.383, 12.944], [0.972, 0.906, 5.359], [5.546, 7.75, 9.733], [0.024, 10.211, 5.937], [1.521, 4.337, 12.234], [4.045, 9.175, 6.406], [3.804, 1.141, 13.993], [6.815, 3.069, 7.414], [0.403, 8.743, 5.416], [2.076, 5.134, 7.776], [9.358, 0.05, 8.627], [3.682, 5.298, 7.997], [0.218, 3.483, 5.222], [10.279, 6.094, 5.533], [7.656, 1.917, 5.296], [5.555, 6.133, 9.783], [0.5, 6.876, 12.719], [5.894, 2.772, 9.86], [4.965, 1.898, 13.112], [0.621, 7.326, 6.156], [4.022, 5.557, 9.598], [6.014, 4.494, 14.504], [5.4, 9.351, 9.942], [8.26, 1.224, 12.877], [2.228, 7.192, 5.945], [10.025, 6.973, 11.401], [4.264, 2.882, 6.106], [7.805, 0.562, 6.16], [8.265, 0.832, 7.706], [9.832, 1.626, 12.867], [2.33, 2.015, 11.196], [9.01, 5.726, 11.548], [6.435, 10.212, 6.156], [4.238, 3.925, 7.364], [1.391, 5.6, 13.24], [4.31, 6.599, 7.244], [0.528, 6.904, 10.137], [3.308, 7.849, 6.954], [1.18, 3.12, 11.183], [1.033, 8.033, 9.019], [9.167, 0.434, 10.224], [7.058, 3.302, 5.844], [8.446, 9.416, 10.465], [6.367, 5.678, 11.126], [5.545, 3.432, 5.227], [0.199, 7.421, 7.74], [9.951, 2.712, 14.12], [2.235, 8.018, 19.383], [10.333, 9.431, 17.617], [4.734, 4.261, 21.931], [0.852, 4.264, 23.406], [4.234, 9.068, 15.322], [6.318, 5.834, 15.889], [6.15, 6.016, 21.449], [3.62, 6.011, 21.643], [3.294, 0.76, 23.454], [10.323, 0.881, 19.632], [7.398, 2.51, 23.032], [1.293, 6.12, 19.279], [8.871, 6.012, 21.644], [7.399, 9.51, 23.032], [9.923, 2.864, 17.679], [4.848, 4.247, 19.793], [7.767, 7.307, 15.95], [8.543, 7.76, 23.456], [6.103, 4.264, 23.404], [6.147, 2.514, 21.446], [3.606, 4.04, 17.924], [2.149, 9.509, 23.033], [5.107, 2.566, 17.706], [10.199, 4.378, 19.747], [2.149, 6.01, 23.034], [4.736, 7.761, 21.933], [7.861, 9.521, 17.128], [7.35, 4.151, 19.277], [2.149, 2.51, 23.032], [0.853, 0.764, 23.405], [2.087, 2.708, 17.637], [9.986, 4.261, 21.932], [9.985, 7.763, 21.932], [0.852, 7.766, 23.408], [0.898, 2.515, 21.448], [5.314, 5.457, 17.54], [4.996, 0.657, 19.778], [9.118, 7.79, 17.876], [9.226, 0.86, 17.278], [3.621, 9.51, 21.644], [4.627, 9.393, 17.31], [6.013, 5.941, 19.369], [8.544, 0.76, 23.454], [2.584, 5.895, 17.773], [8.86, 4.581, 18.082], [2.213, 4.274, 19.594], [3.294, 7.758, 23.456], [3.62, 2.513, 21.643], [7.743, 6.561, 18.591], [8.87, 9.512, 21.644], [4.013, 9.439, 19.181], [3.295, 4.26, 23.457], [4.97, 7.66, 19.779], [9.984, 0.762, 21.931], [2.441, 10.648, 19.001], [6.18, 2.452, 19.375], [7.556, 1.36, 18.513], [4.734, 0.762, 21.931], [6.102, 0.765, 23.404], [0.9, 6.016, 21.449], [8.871, 2.512, 21.642], [6.102, 7.764, 23.407], [0.877, 9.57, 19.351], [0.899, 9.514, 21.448], [2.958, 5.994, 13.479], [4.39, 0.725, 15.443], [7.399, 6.01, 23.033], [6.149, 9.514, 21.449], [4.757, 7.109, 15.37], [10.284, 6.148, 17.687], [8.545, 4.26, 23.456], [0.886, 2.716, 19.247], [3.398, 4.268, 15.819], [0.668, 9.764, 14.817], [7.888, 1.479, 15.896], [2.664, 2.275, 14.149], [6.325, 9.442, 15.019], [7.45, 3.644, 12.34], [9.132, 9.206, 14.844], [7.861, 3.11, 14.492], [0.332, 0.963, 16.041], [0.928, 5.197, 14.751], [6.541, 1.639, 11.543], [3.215, 10.169, 13.556], [7.981, 4.539, 16.281], [6.067, 0.677, 16.849], [2.641, 6.336, 15.716], [2.332, 8.474, 15.569], [4.065, 4.058, 13.703], [10.077, 7.805, 19.717], [2.197, 10.422, 11.356], [1.164, 2.993, 15.597]]}, "run_times": ["melt and quench of 2 cells with the learned potential PET-MAD, 64 runs (164 atoms): 2,551 to 5,134 s each on 4 vCPUs (AMD EPYC, Intel Xeon).", "r²SCAN relaxation, 128 runs (164 atoms): 140 to 786 s each on 16 vCPUs (AMD EPYC, Intel Xeon).", "HSE06 single point, 4 runs (164 atoms): 558 to 772 s each on 16 vCPUs (AMD EPYC)."]}